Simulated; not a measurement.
{"formula": "HgBeS2", "space_group": "Pna2_1", "property": "point defect", "of": {"defect": "S vacancy", "site": ["S", "4a", 0.1122, 0.1553, 0.5956]}, "method": {"name": "HSE06 supercell at one k-point, with the atoms held where r²SCAN left them after a search in PBEsol, and corrected for its size", "program": "VASP 6.6.1, with our DFT code for the band gap and the permittivities, and pydefect 0.10.1 for the correction", "known_error": "Seven anion vacancies' levels were 0.5 eV from measured ones on average."}, "notes": ["Only the nearest neighbours are listed, so longer bonds may be left out.", "The remaining notes are on the crystal's structure and ground state.", "The gap in r²SCAN is typically 20 to 30% too narrow, by our tests."], "caution": "Some of these results are doubtful; see the notes after them.", "values": {"host_band_gap_eV": 2.58, "stable_charges": [2, 0, -2], "further_charges_may_be_stable": true, "transition_levels": [{"charges": "+2/0", "above_valence_band_eV": 1.23, "below_conduction_band_eV": 1.34}, {"charges": "0/-2", "above_valence_band_eV": 2.55, "below_conduction_band_eV": 0.03}]}, "structure": {"cell": {"a": 6.446, "b": 7.65, "c": 6.249}, "sites": [["Hg", "4a", 0.0867, 0.1249, 0], ["Be", "4a", 0.0701, 0.6254, 0.0065], ["S", "4a", 0.0507, 0.5936, 0.6683], ["S", "4a", 0.1122, 0.1553, 0.5956]], "relaxed_in": "r²SCAN", "starting_structure": "a calculated one from the Alexandria database"}, "ground_state": {"method": "r²SCAN", "program": "our DFT code", "energy_above_hull_meV_per_atom": 44, "magnetic_order": "none"}, "notes_on_the_results": {"notes": ["Charges from +2 to −2 were calculated, in a supercell of 64 atoms whose images lie 11.8 Å apart. There, at one mean-value k-point, away from Γ, VASP relaxed 15 defect structures with PBEsol, and then, with r²SCAN, the best at each charge that the defect held. A relaxation stops, often at its first step in the second functional, once it is predicted to gain under 4 meV more in the first or 8 meV in the second, and that gain is counted. One that runs out of steps may have up to 50 meV left. The size correction (after Kumagai and Oba) uses a static permittivity of 12.7 to 13.5 by axis. Of two sites it is on the one that is lowest at a charge of +2, by 0.16 eV in PBEsol. Its other charges were started only there, and on another site its levels may differ.", "VASP then ran HSE06 on five of the defect's structures and on the perfect cell, with the atoms held. Those are the states that were stable in r²SCAN or might become so, and the hybrid hasn't tested any other charge. The valence-band top is the perfect cell's highest level, moved by r²SCAN's step from its k-point to the true top, and the gap of 2.6 eV is HSE06's by our DFT code. These values leave out spin–orbit coupling, which hardly changes the ground state's gap.", "As the Fermi level rises through the gap, the defect's charge goes from +2 to 0, then −2. (+2/0) lies 1.23 eV above the valence-band top and 1.34 eV below the conduction-band bottom. It takes more than one electron at once (negative U), and there the charge +1 lies 0.56 eV higher. (0/−2) lies 2.55 eV above the valence-band top and 0.03 eV below the conduction-band bottom. It takes more than one electron at once, but there the charge −1 lies 0.09 eV higher, so near that a negative U isn't shown.", "Counting from the valence-band top, the study from r²SCAN's energies, in the same gap, has (+2/0) at 1.07 eV; (0/−2) at 2.46 eV.", "At a charge of +2, its 2 nearest Be (at first 2.13 Å away) move about 0.6 Å outwards, and its 2 nearest Hg (at first 2.56 Å away) move about 0.55 Å outwards. At a charge of 0, its 2 nearest Be (at first 2.13 Å away) move about 0.55 Å outwards, and its 2 nearest Hg (at first 2.56 Å away) move about 0.7 Å inwards. At a charge of −2, one Hg atom nearby moves 1.5 Å towards the site, and then has 2 Be at 2.60 to 3.13 Å, 2 Hg at 2.92 to 3.12 Å and 2 S at 3.03 to 3.08 Å, while one other Hg atom moves 1.3 Å towards the site.", "That near the conduction-band bottom, and at so high a charge, (0/−2) may not lie in the gap at all, given the error of the correction for the cell's size.", "HSE06 often makes so wide a gap too narrow, by a few tenths of an eV or, in the widest, by over 2 eV, so levels may lie further from one edge or both than is given, and one just inside the true gap may be missed."]}, "run_times": {"this_property": ["Our DFT code, r²SCAN single point (16 atoms, 36 k-points): 13 s on 4 vCPUs (AMD EPYC).", "Our DFT code, HSE06 single point (16 atoms, 36 k-points): 59 s on 16 vCPUs (AMD EPYC).", "Our DFT code, r²SCAN single point with band energies (16 atoms, 64 k-points, bands at 4 k-points): 16 s on 4 vCPUs (AMD EPYC).", "Our DFT code, r²SCAN DFPT Γ-point phonons, permittivity and Born charges with their ground state (16 atoms, 54 k-points, further k-points of its own for the field's response): 54 s on 16 vCPUs (AMD EPYC).", "pydefect, finite-size charge corrections, 19 runs: 2 to 3 s each on 4 vCPUs (AMD EPYC), summing to 49 s.", "Its runs, timed or not, include those on the perfect crystal, and the semilocal search for the defect's structures."]}}